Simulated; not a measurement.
{"formula": "Cu2ZnSiTe4", "space_group": "I-42m", "property": "vacancy", "of": {"defect": "Zn vacancy", "charge": 0}, "method": {"name": "r²SCAN+rVV10 supercell, relaxed in a fixed cell", "program": "dft", "known_error": "In 25 pure metals the vacancy's energy was 0.3 eV from the measured one on average and up to 1.1 eV off, and five vacancies other than O's in compounds with a gap were 0.2 to 1.1 eV too low; no alloy or metallic compound was checked, and of magnetic compounds only two oxides, whose O vacancies were 0.3 and 0.9 eV too high."}, "notes": ["It is in a supercell of 64 atoms that repeats every 11.9 Å.", "In the compound the chemical potential of Zn is at most its element's, and wherever it is lower, the vacancy costs less by as much.", "This functional tends to spread holes that may really be localised, with a distortion and a deep level, and no starting structure was made to localise a single one.", "Only the neutral defect was calculated, though in a crystal with a gap a charged one may cost less.", "The values leave out spin–orbit coupling.", "The remaining notes are on the crystal's structure and ground state.", "r²SCAN+rVV10 puts Cu's and Ag's filled d levels too high, so such a compound's gap is typically 0.6 to 1.1 eV too narrow, and can close.", "With spin–orbit coupling a gap in r²SCAN+rVV10 is usually too narrow, so it needn't be nearer the real one than the gap without."], "caution": "Some of these results are doubtful; see the notes after them.", "values": {"formation_energy_with_its_atom_put_in_its_element_eV": 0.99, "the_same_with_no_atom_moved_eV": 1.32, "element_as": "hcp Zn (space group P6_3/mmc)", "change_of_net_moment_muB": 0.0}, "structure": {"cell": {"a": 5.947, "c": 11.842}, "sites": [["Cu", "4d", 0, 0.5, 0.25], ["Zn", "2a", 0, 0, 0], ["Si", "2b", 0, 0, 0.5], ["Te", "8i", 0.2422, 0.2422, 0.3703]], "relaxed_in": "r²SCAN+rVV10", "starting_structure": "a calculated one from the Materials Project"}, "ground_state": {"method": "r²SCAN+rVV10", "program": "dft", "energy_above_hull_meV_per_atom": 11, "magnetic_order": "none"}, "notes_on_the_results": {"notes": ["Relaxing moves the nearest atoms: 4 Te by 0.16 Å inwards.", "The crystal's gap in r²SCAN+rVV10 is 0.50 eV, and the vacancy leaves 2.0 holes in the valence band or near it. Electrons or holes crowd the band of so small a cell, and an estimate of that, 0.22 eV, has been taken off the energy. Even so, the vacancy's energy can lie 0.5 eV from a lone one's.", "A learned potential (PET-OMat) gave DFT its first guess, and found no other low minimum by pushing the atoms around this vacancy. Two further starting structures for DFT had a new bond between two of the vacancy's anions. Those gave no clearly lower form."]}, "run_times": {"this_property": ["The learned potential PET-OMat, relaxations of a supercell with a vacancy (63 atoms, 1 defect position): 23 s on 16 vCPUs (Intel Xeon).", "r²SCAN+rVV10 relaxation in a fixed cell, 3 runs (63 atoms, 9 k-points): from 89 s (5 steps) to 1.7 min (7 steps) on 16 vCPUs, summing to 4.7 min.", "r²SCAN+rVV10 relaxation in a fixed cell (64 atoms, 9 k-points, 5 steps): 5 s on one H100 GPU.", "r²SCAN+rVV10 single point, 7 runs (63 atoms): from 54 s (32 k-points) to 3.0 min (9 k-points, spin-polarised) on 16 vCPUs, summing to 10 min.", "r²SCAN+rVV10 single point, 2 runs: 19 s (8 atoms, 72 k-points) and 2.9 min (63 atoms, 9 k-points) on 4 vCPUs.", "Together these used 4.3 vCPU-hours and 5 s of an H100.", "Its runs, timed or not, include those on the perfect crystal, but not any shared ones behind its element's energy."]}}